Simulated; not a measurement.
{"formula": "C19H13Br2N3O2", "space_group": "C2/c", "property": "Bader charges", "method": {"name": "r²SCAN+rVV10, with Bader's analysis of the density", "program": "our DFT code", "known_error": "In our tests on over 100 crystals, our DFT code's and VASP's mean charges of an element differed by 0.01 e in the median, and by about 0.3 e at most, in perchlorates, where our DFT code's match a calculation with all the electrons."}, "notes": ["Sites are numbered by element in the order of the structure's list, and are given only where an element's atoms differ by 0.05 e or more.", "A Bader charge is not an oxidation state: in a salt it's usually smaller, and in an alloy it also counts how the atoms share the space.", "Our own script averages the atoms' charges, and gives any maximum of the density on a bond between two like atoms of a non-metal or metalloid to those atoms.", "The remaining notes are on the crystal's structure and ground state.", "In a crystal of molecules, the gap in r²SCAN+rVV10 was typically 35 to 45% narrower than by G₀W₀ in our tests."], "structure": {"cell": {"a": 9.447, "b": 22.469, "c": 8.64, "beta": 107.87}, "sites": [["C", "4e", 0, 0.1611, 0.25], ["C", "8f", 0.0489, 0.3972, 0.536], ["C", "8f", 0.0661, 0.3398, 0.486], ["C", "8f", 0.0792, 0.0681, 0.1731], ["C", "8f", 0.0817, 0.13, 0.1681], ["C", "8f", 0.1316, 0.4431, 0.4992], ["C", "8f", 0.1677, 0.0331, 0.088], ["C", "8f", 0.1655, 0.327, 0.4011], ["C", "8f", 0.229, 0.4314, 0.4094], ["C", "8f", 0.2458, 0.373, 0.3617], ["H", "4e", 0, 0.2093, 0.25], ["H", "8f", 0.0318, 0.4066, 0.9015], ["H", "8f", 0.1203, 0.488, 0.5383], ["H", "8f", 0.1477, 0.1522, 0.1026], ["H", "8f", 0.1483, 0.0349, 0.7309], ["H", "8f", 0.1791, 0.282, 0.3628], ["H", "8f", 0.1792, 0.1361, 0.7086], ["O", "8f", 0.2135, 0.0561, 0.9831], ["N", "4e", 0, 0.0377, 0.25], ["N", "8f", 0.1902, 0.0242, 0.6391], ["Br", "8f", 0.0572, 0.2783, 0.9746]], "relaxed_in": "r²SCAN+rVV10", "starting_structure": "a measured one from the Crystallography Open Database"}, "values": {"mean_charges_e": {"C": 0.25, "H": 0.15, "O": -1.23, "N": -1.33, "Br": -0.11}, "charges_of_unlike_sites_e": {"C1": -0.01, "C2": 0.02, "C3": -0.12, "C4": 0.57, "C5": -0.01, "C6": -0.01, "C7": 1.53, "C8": 0.02, "C9": 0.4, "C10": 0.0, "H1": 0.07, "H2": 0.09, "H3": 0.11, "H4": 0.1, "H5": 0.49, "H6": 0.07, "H7": 0.07}, "mean_basin_volumes_Å3": {"C": 10.0, "H": 5.9, "O": 17.8, "N": 13.0, "Br": 37.9}}, "ground_state": {"method": "r²SCAN+rVV10", "program": "our DFT code", "energy_above_hull_meV_per_atom": 280, "magnetic_order": "none"}, "notes_on_the_results": {"notes": ["The basins leave out 4% of the cell, where the density is under 0.001 electrons per bohr³."]}, "run_times": {"this_property": ["Our DFT code, r²SCAN+rVV10 single point with Bader charges (78 atoms, 48 k-points): 40 s on 16 vCPUs (AMD EPYC)."]}}